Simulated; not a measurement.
{"material": "Ge/Hg₀.₀₆₂₅Zn₀.₉₃₇₅Se on GaAs(110)", "family": "junctions between semiconductors of different families", "design": {"substrate": "GaAs", "face": "110", "first": "Ge", "second": "Hg0.0625Zn0.9375Se"}, "junction": "Ge/Hg₀.₀₆₂₅Zn₀.₉₃₇₅Se on GaAs(110)", "substrate": "GaAs", "face": "110", "method": "VASP. Each layer is strained to the substrate's lattice and relaxed in r²SCAN+rVV10. Its band edges are HSE06's, plus the shift that spin–orbit coupling gives the valence edge in r²SCAN. A superlattice of the two, relaxed in r²SCAN, lines them up. An alloy's conduction edge is the centre of its lowest unfolded valley. Its valence edge comes from the centre of its cell's three top levels, split again by the standard three-band formula, with its parents' calculated splitting under this strain and the cell's own strength of spin–orbit coupling.", "check_against_measurements": {"summary": "Against 14 measured junctions between families, the barrier for holes missed by 0.38 eV on average and by up to 0.75. Ten have germanium or its tin alloy as one side, six of them from one laboratory, and all ten steps came out too large in size. Only two join a III–V to a II–VI, and both came out about 0.2 eV too small. The other two, with silicon and copper chloride, came out 0.6 eV too small, and silicon-rich layers were left out of these rules after that was seen. Ten were measured on (001), where the offset depends on the interface's make-up, and all were calculated on (110). Barriers for electrons missed by 0.34 on average, their changes were no better than predicting none, and the gaps weren't scored.", "properties": {"barrier for holes": {"bar": "missed, with values 0.38 eV off on average against a bar of 0.34, though its error in a change is 0.17 where predicting no change has 0.49", "least_change_taken_as_resolved": "0.65 eV"}}, "failed": {"barrier for electrons": "an error in a change of 0.34 eV, against a bar of 0.17 and 0.33 for predicting no change"}}, "limits": "The atoms are at rest and the interfaces abrupt. Each layer is taken as coherent and uniform, whether or not it could be grown so. This method's gaps are mostly too small, by up to about 0.3 eV in cubic III–V compounds, 0.5 in cubic II–VI ones and 0.9 in ZnO, so it can close a narrow gap that is really open. Real interfaces between families mix and dope each other, which is left out. Against the centre of the top levels in cells of 256 atoms, in r²SCAN without spin–orbit coupling, an alloy's valence edge was mostly within 0.04 eV, but up to 0.12 too low in alloys of very unlike anions, whose highest, partly localised level lay up to 0.18 above it. The small cell also mixes the valleys, so the conduction edge can lie 0.3 eV above the cell's lowest level, and is then uncertain by about 0.1.", "definition": "A barrier is the step in energy that a carrier meets in passing from the first layer into the second, as the mean of the superlattice's two interfaces. For electrons it is the second layer's conduction edge less the first's, and for holes the first layer's valence edge less the second's.", "barriers_eV": {"HSE06": {"electrons": -0.029, "holes": 1.414}, "HSE06 with spin–orbit coupling": {"electrons": -0.029, "holes": 1.396}}, "alignment_as_calculated": "of type II, with electrons in the second layer and holes in the first, whose edges lie 0.68 eV apart, though its smaller barrier is near enough to zero for the method's error to change the type", "first_layer": {"material": "Ge", "cell": "four atoms", "unstrained_a_by_Vegards_law_A": 5.65, "mean_strain_in_plane_percent": 0.02, "strain_along_growth_axis_percent": 0.04, "mean_tensile_stress_in_plane_GPa": -0.0, "mean_bond_lengths_A": {"Ge–Ge": 2.447}, "band_gap_eV": {"HSE06": 0.806, "HSE06 with spin–orbit coupling": 0.711}, "HSE06_valleys_above_conduction_edge_eV": {"L": [0.0, 0.0, -0.0, -0.0], "Γ": [0.08], "Δ": [0.24, 0.24, 0.24], "X": [0.44, 0.44, 0.44]}, "r2SCAN_splitting_of_top_two_valence_bands_eV": 0.002, "structure_before_relaxing": {"cell_A": [[3.996, 0.0, 0.0], [0.0, 5.651, 0.0], [0.0, 0.0, 3.995]], "symbols": ["Ge", "Ge", "Ge", "Ge"], "positions_A": [[0.0, 0.0, 0.999], [0.0, 1.413, 2.996], [1.998, 2.826, 2.996], [1.998, 4.238, 0.999]]}, "structure_after_relaxing": {"cell_A": [[3.996, 0.0, 0.0], [0.0, 5.651, 0.0], [0.0, 0.0, 3.997]], "symbols": ["Ge", "Ge", "Ge", "Ge"], "positions_A": [[0.0, 0.0, 0.999], [-0.0, 1.413, 2.998], [1.998, 2.826, 2.998], [1.998, 4.238, 0.999]]}}, "second_layer": {"material": "Hg0.0625Zn0.9375Se", "cell": "one special quasirandom structure of 32 atoms", "unstrained_a_by_Vegards_law_A": 5.679, "mean_strain_in_plane_percent": -0.49, "strain_along_growth_axis_percent": 0.34, "mean_tensile_stress_in_plane_GPa": -0.6, "mean_bond_lengths_A": {"Hg–Se": 2.616, "Zn–Se": 2.444}, "band_gap_eV": {"HSE06": 2.191, "HSE06 with spin–orbit coupling": 2.078}, "HSE06_valleys_above_conduction_edge_eV": {"Γ": [0.0], "L": [1.29, 1.29, 1.23, 1.23], "X": [1.57, 1.57, 1.53], "Δ": [1.68, 1.68, 1.62]}, "splitting_of_top_two_valence_bands_from_its_parents_under_this_strain_eV": 0.034, "small_cells_own_highest_level_above_the_valence_edge_eV": -0.0, "structure_before_relaxing": {"cell_A": [[7.992, 0.0, 0.0], [0.0, 11.302, 0.0], [0.0, 0.0, 8.055]], "symbols": ["Hg", "Se", "Zn", "Se", "Zn", "Se", "Zn", "Se", "Zn", "Se", "Zn", "Se", "Zn", "Se", "Zn", "Se", "Zn", "Se", "Zn", "Se", "Zn", "Se", "Zn", "Se", "Zn", "Se", "Zn", "Se", "Zn", "Se", "Zn", "Se"], "positions_A": [[0.0, 0.0, 1.007], [0.0, 1.413, 3.021], [1.998, 2.826, 3.021], [1.998, 4.238, 1.007], [0.0, 0.0, 5.034], [0.0, 1.413, 7.048], [1.998, 2.826, 7.048], [1.998, 4.238, 5.034], [0.0, 5.651, 1.007], [0.0, 7.064, 3.021], [1.998, 8.476, 3.021], [1.998, 9.889, 1.007], [0.0, 5.651, 5.034], [0.0, 7.064, 7.048], [1.998, 8.476, 7.048], [1.998, 9.889, 5.034], [3.996, 0.0, 1.007], [3.996, 1.413, 3.021], [5.994, 2.826, 3.021], [5.994, 4.238, 1.007], [3.996, 0.0, 5.034], [3.996, 1.413, 7.048], [5.994, 2.826, 7.048], [5.994, 4.238, 5.034], [3.996, 5.651, 1.007], [3.996, 7.064, 3.021], [5.994, 8.476, 3.021], [5.994, 9.889, 1.007], [3.996, 5.651, 5.034], [3.996, 7.064, 7.048], [5.994, 8.476, 7.048], [5.994, 9.889, 5.034]]}, "structure_after_relaxing": {"cell_A": [[7.992, 0.0, 0.0], [0.0, 11.302, 0.0], [0.0, 0.0, 8.058]], "symbols": ["Hg", "Se", "Zn", "Se", "Zn", "Se", "Zn", "Se", "Zn", "Se", "Zn", "Se", "Zn", "Se", "Zn", "Se", "Zn", "Se", "Zn", "Se", "Zn", "Se", "Zn", "Se", "Zn", "Se", "Zn", "Se", "Zn", "Se", "Zn", "Se"], "positions_A": [[-0.0, 0.008, 1.007], [-0.0, 1.523, 3.142], [2.026, 2.864, 3.031], [1.999, 4.242, 1.007], [0.0, -0.003, 5.037], [-0.0, 1.523, 6.931], [2.026, 2.864, 7.042], [2.01, 4.262, 5.037], [0.0, 5.657, 1.007], [0.0, 7.056, 3.025], [2.013, 8.446, 3.05], [2.115, 9.771, 1.007], [0.0, 5.654, 5.037], [0.0, 7.056, 7.048], [2.013, 8.446, 7.023], [1.997, 9.885, 5.037], [3.996, 0.007, 1.007], [3.996, 1.41, 3.019], [5.966, 2.864, 3.031], [5.992, 4.242, 1.007], [3.996, 0.004, 5.037], [3.996, 1.41, 7.054], [5.966, 2.864, 7.042], [5.982, 4.262, 5.037], [3.996, 5.653, 1.007], [3.996, 7.029, 3.035], [5.979, 8.446, 3.05], [5.876, 9.771, 1.007], [3.996, 5.652, 5.037], [3.996, 7.029, 7.038], [5.979, 8.446, 7.023], [5.994, 9.885, 5.037]]}}, "superlattice_before_relaxing": {"cell_A": [[7.992, 0.0, 0.0], [0.0, 11.302, 0.0], [0.0, 0.0, 32.104]], "symbols": ["Ge", "Ge", "Ge", "Ge", "Ge", "Ge", "Ge", "Ge", "Ge", "Ge", "Ge", "Ge", "Ge", "Ge", "Ge", "Ge", "Ge", "Ge", "Ge", "Ge", "Ge", "Ge", "Ge", "Ge", "Ge", "Ge", "Ge", "Ge", "Ge", "Ge", "Ge", "Ge", "Ge", "Ge", "Ge", "Ge", "Ge", "Ge", "Ge", "Ge", "Ge", "Ge", "Ge", "Ge", "Ge", "Ge", "Ge", "Ge", "Ge", "Ge", "Ge", "Ge", "Ge", "Ge", "Ge", "Ge", "Ge", "Ge", "Ge", "Ge", "Ge", "Ge", "Ge", "Ge", "Hg", "Se", "Zn", "Se", "Zn", "Se", "Zn", "Se", "Zn", "Se", "Zn", "Se", "Zn", "Se", "Zn", "Se", "Zn", "Se", "Zn", "Se", "Zn", "Se", "Zn", "Se", "Zn", "Se", "Zn", "Se", "Zn", "Se", "Zn", "Se", "Hg", "Se", "Zn", "Se", "Zn", "Se", "Zn", "Se", "Zn", "Se", "Zn", "Se", "Zn", "Se", "Zn", "Se", "Zn", "Se", "Zn", "Se", "Zn", "Se", "Zn", "Se", "Zn", "Se", "Zn", "Se", "Zn", "Se", "Zn", "Se"], "positions_A": [[0.0, 0.0, 0.999], [0.0, 1.413, 2.998], [1.998, 2.826, 2.998], [1.998, 4.238, 0.999], [0.0, 0.0, 4.996], [0.0, 1.413, 6.994], [1.998, 2.826, 6.994], [1.998, 4.238, 4.996], [0.0, 0.0, 8.993], [0.0, 1.413, 10.991], [1.998, 2.826, 10.991], [1.998, 4.238, 8.993], [0.0, 0.0, 12.99], [0.0, 1.413, 14.988], [1.998, 2.826, 14.988], [1.998, 4.238, 12.99], [0.0, 5.651, 0.999], [0.0, 7.064, 2.998], [1.998, 8.477, 2.998], [1.998, 9.889, 0.999], [0.0, 5.651, 4.996], [0.0, 7.064, 6.994], [1.998, 8.477, 6.994], [1.998, 9.889, 4.996], [0.0, 5.651, 8.993], [0.0, 7.064, 10.991], [1.998, 8.477, 10.991], [1.998, 9.889, 8.993], [0.0, 5.651, 12.99], [0.0, 7.064, 14.988], [1.998, 8.477, 14.988], [1.998, 9.889, 12.99], [3.996, 0.0, 0.999], [3.996, 1.413, 2.998], [5.994, 2.826, 2.998], [5.994, 4.238, 0.999], [3.996, 0.0, 4.996], [3.996, 1.413, 6.994], [5.994, 2.826, 6.994], [5.994, 4.238, 4.996], [3.996, 0.0, 8.993], [3.996, 1.413, 10.991], [5.994, 2.826, 10.991], [5.994, 4.238, 8.993], [3.996, 0.0, 12.99], [3.996, 1.413, 14.988], [5.994, 2.826, 14.988], [5.994, 4.238, 12.99], [3.996, 5.651, 0.999], [3.996, 7.064, 2.998], [5.994, 8.477, 2.998], [5.994, 9.889, 0.999], [3.996, 5.651, 4.996], [3.996, 7.064, 6.994], [5.994, 8.477, 6.994], [5.994, 9.889, 4.996], [3.996, 5.651, 8.993], [3.996, 7.064, 10.991], [5.994, 8.477, 10.991], [5.994, 9.889, 8.993], [3.996, 5.651, 12.99], [3.996, 7.064, 14.988], [5.994, 8.477, 14.988], [5.994, 9.889, 12.99], [7.992, 0.008, 16.995], [7.992, 1.523, 19.129], [2.026, 2.864, 19.019], [1.999, 4.242, 16.995], [0.0, 11.299, 21.024], [7.992, 1.523, 22.919], [2.026, 2.864, 23.029], [2.01, 4.262, 21.024], [0.0, 5.657, 16.995], [0.0, 7.056, 19.012], [2.013, 8.446, 19.037], [2.115, 9.771, 16.995], [0.0, 5.654, 21.024], [0.0, 7.056, 23.035], [2.013, 8.446, 23.011], [1.997, 9.885, 21.024], [3.996, 0.007, 16.995], [3.996, 1.41, 19.007], [5.966, 2.864, 19.019], [5.992, 4.242, 16.995], [3.996, 0.004, 21.024], [3.996, 1.41, 23.041], [5.966, 2.864, 23.029], [5.982, 4.262, 21.024], [3.996, 5.653, 16.995], [3.996, 7.029, 19.022], [5.979, 8.446, 19.037], [5.876, 9.771, 16.995], [3.996, 5.652, 21.024], [3.996, 7.029, 23.025], [5.979, 8.446, 23.011], [5.994, 9.885, 21.024], [7.992, 0.008, 25.053], [7.992, 1.523, 27.187], [2.026, 2.864, 27.077], [1.999, 4.242, 25.053], [0.0, 11.299, 29.082], [7.992, 1.523, 30.977], [2.026, 2.864, 31.088], [2.01, 4.262, 29.082], [0.0, 5.657, 25.053], [0.0, 7.056, 27.071], [2.013, 8.446, 27.096], [2.115, 9.771, 25.053], [0.0, 5.654, 29.082], [0.0, 7.056, 31.094], [2.013, 8.446, 31.069], [1.997, 9.885, 29.082], [3.996, 0.007, 25.053], [3.996, 1.41, 27.065], [5.966, 2.864, 27.077], [5.992, 4.242, 25.053], [3.996, 0.004, 29.082], [3.996, 1.41, 31.1], [5.966, 2.864, 31.088], [5.982, 4.262, 29.082], [3.996, 5.653, 25.053], [3.996, 7.029, 27.081], [5.979, 8.446, 27.096], [5.876, 9.771, 25.053], [3.996, 5.652, 29.082], [3.996, 7.029, 31.084], [5.979, 8.446, 31.069], [5.994, 9.885, 29.082]]}, "superlattice_after_relaxing": {"cell_A": [[7.992, 0.0, 0.0], [0.0, 11.302, 0.0], [0.0, 0.0, 32.104]], "symbols": ["Ge", "Ge", "Ge", "Ge", "Ge", "Ge", "Ge", "Ge", "Ge", "Ge", "Ge", "Ge", "Ge", "Ge", "Ge", "Ge", "Ge", "Ge", "Ge", "Ge", "Ge", "Ge", "Ge", "Ge", "Ge", "Ge", "Ge", "Ge", "Ge", "Ge", "Ge", "Ge", "Ge", "Ge", "Ge", "Ge", "Ge", "Ge", "Ge", "Ge", "Ge", "Ge", "Ge", "Ge", "Ge", "Ge", "Ge", "Ge", "Ge", "Ge", "Ge", "Ge", "Ge", "Ge", "Ge", "Ge", "Ge", "Ge", "Ge", "Ge", "Ge", "Ge", "Ge", "Ge", "Hg", "Se", "Zn", "Se", "Zn", "Se", "Zn", "Se", "Zn", "Se", "Zn", "Se", "Zn", "Se", "Zn", "Se", "Zn", "Se", "Zn", "Se", "Zn", "Se", "Zn", "Se", "Zn", "Se", "Zn", "Se", "Zn", "Se", "Zn", "Se", "Hg", "Se", "Zn", "Se", "Zn", "Se", "Zn", "Se", "Zn", "Se", "Zn", "Se", "Zn", "Se", "Zn", "Se", "Zn", "Se", "Zn", "Se", "Zn", "Se", "Zn", "Se", "Zn", "Se", "Zn", "Se", "Zn", "Se", "Zn", "Se"], "positions_A": [[0.0, 0.037, 1.104], [0.0, 1.598, 2.986], [1.998, 3.007, 2.997], [1.999, 4.29, 0.924], [0.0, 0.16, 4.968], [-0.0, 1.583, 6.954], [1.999, 2.992, 6.995], [1.999, 4.4, 5.0], [-0.0, 0.163, 8.934], [-0.0, 1.564, 10.924], [1.996, 2.978, 10.988], [1.998, 4.403, 8.994], [-0.0, 0.157, 12.91], [-0.0, 1.628, 14.834], [2.054, 2.916, 14.873], [2.012, 4.442, 12.96], [0.0, 5.686, 1.084], [0.0, 7.244, 2.98], [1.999, 8.654, 2.997], [1.996, 9.944, 0.929], [0.0, 5.811, 4.973], [-0.0, 7.226, 6.973], [1.999, 8.637, 6.996], [1.998, 10.048, 5.0], [-0.0, 5.816, 8.974], [-0.0, 7.228, 10.973], [1.993, 8.65, 10.996], [1.995, 10.056, 8.99], [-0.0, 5.836, 12.98], [-0.0, 7.106, 15.065], [2.012, 8.484, 14.904], [2.006, 10.059, 13.01], [3.996, 0.034, 1.087], [3.996, 1.596, 2.979], [5.994, 3.007, 2.997], [5.993, 4.29, 0.924], [3.996, 0.16, 4.971], [3.996, 1.578, 6.971], [5.993, 2.992, 6.995], [5.993, 4.4, 5.0], [3.996, 0.162, 8.968], [3.996, 1.568, 10.968], [5.995, 2.978, 10.988], [5.993, 4.403, 8.994], [3.995, 0.182, 12.981], [3.996, 1.443, 15.073], [5.937, 2.916, 14.873], [5.979, 4.442, 12.96], [3.996, 5.687, 1.091], [3.996, 7.244, 2.983], [5.993, 8.654, 2.997], [5.997, 9.944, 0.929], [3.996, 5.81, 4.971], [3.996, 7.225, 6.967], [5.993, 8.637, 6.996], [5.994, 10.048, 5.0], [3.996, 5.817, 8.965], [3.996, 7.251, 10.942], [5.998, 8.65, 10.996], [5.996, 10.056, 8.99], [3.996, 5.853, 12.928], [3.995, 7.073, 15.029], [5.979, 8.484, 14.904], [5.985, 10.059, 13.01], [7.991, 0.113, 16.774], [7.991, 1.315, 19.167], [2.013, 2.656, 19.053], [1.995, 4.131, 17.04], [-0.0, 11.121, 21.065], [7.992, 1.347, 22.958], [2.023, 2.695, 23.021], [2.009, 4.099, 21.027], [-0.0, 5.628, 16.951], [-0.0, 6.885, 19.069], [2.012, 8.265, 19.055], [2.076, 9.695, 17.054], [-0.0, 5.488, 21.069], [-0.0, 6.895, 23.068], [2.015, 8.283, 23.019], [2.0, 9.714, 21.035], [3.996, -0.053, 16.958], [3.996, 1.234, 19.062], [5.978, 2.656, 19.053], [5.996, 4.131, 17.04], [3.995, -0.166, 21.066], [3.996, 1.247, 23.065], [5.969, 2.695, 23.021], [5.982, 4.099, 21.027], [3.995, 5.623, 16.939], [3.996, 6.859, 19.066], [5.979, 8.265, 19.055], [5.915, 9.695, 17.054], [3.996, 5.487, 21.064], [3.996, 6.862, 23.061], [5.977, 8.283, 23.019], [5.991, 9.714, 21.035], [7.992, -0.136, 25.119], [7.992, 1.377, 27.26], [2.027, 2.711, 27.078], [1.997, 4.071, 25.05], [0.001, 11.119, 29.124], [7.992, 1.312, 31.092], [2.0, 2.797, 31.159], [2.006, 4.098, 29.077], [0.0, 5.488, 25.074], [0.0, 6.893, 27.083], [2.017, 8.276, 27.076], [2.114, 9.616, 25.053], [0.001, 5.485, 29.085], [0.001, 6.978, 31.062], [1.996, 8.468, 31.153], [2.0, 9.725, 29.038], [3.996, -0.15, 25.074], [3.996, 1.261, 27.076], [5.965, 2.711, 27.078], [5.995, 4.071, 25.05], [3.996, -0.172, 29.065], [3.997, 1.312, 31.053], [5.993, 2.797, 31.159], [5.987, 4.098, 29.077], [3.996, 5.479, 25.08], [3.996, 6.854, 27.108], [5.975, 8.276, 27.076], [5.878, 9.616, 25.053], [3.997, 5.486, 29.12], [3.996, 6.989, 31.079], [5.997, 8.468, 31.153], [5.993, 9.725, 29.038]]}, "run_times": ["r²SCAN+rVV10 relaxation of a strained layer in VASP, 2 runs (4 to 32 atoms): 121 to 1,296 s each on 16 vCPUs (AMD EPYC).", "r²SCAN and HSE06 levels of a strained layer in VASP, 2 runs (4 to 32 atoms): 413 to 2,524 s each on 16 vCPUs (AMD EPYC).", "r²SCAN levels of a strained layer, without and with spin–orbit coupling, in VASP, 2 runs (4 to 32 atoms): 45 to 806 s each on 16 vCPUs (AMD EPYC).", "r²SCAN relaxation of the superlattice in VASP, 2 runs (128 atoms): 2,777 to 4,593 s each on 60 vCPUs (AMD EPYC, Intel Xeon)."]}